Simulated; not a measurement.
{"formula": "Rb2(O2)Br", "space_group": "C2/m", "property": "effective masses", "method": {"name": "r²SCAN+rVV10 without spin–orbit coupling or phonons, as the bare bands' conductivity masses, averaged over each edge's carriers at 300 K", "program": "The DFT code and BoltzTraP2 26.3.1"}, "notes": ["A carrier's mass is the harmonic mean over directions.", "The distance to the next band is the least at one k-point, among the states within 0.1 eV of the edge.", "The moments are held in their order, which a real crystal may have lost at 300 K. Another order, even of nearly the same energy, can halve or double a heavy mass.", "Values are capped at 50 mₑ. A heavier mass is only rough, and the interpolation's noise can make it far too light.", "The remaining notes are on the crystal's structure and ground state.", "Where the moments lie on non-metals, the gap in r²SCAN+rVV10 can be far narrower than a hybrid functional's.", "r²SCAN+rVV10 can choose the wrong magnetic order, or give one to a crystal that really has none."], "caution": "Some of these results are doubtful; see the notes after them.", "structure": {"cell": {"a": 7.525, "b": 4.825, "c": 7.742, "beta": 96.84}, "sites": [["Rb", "4i", 0.3213, 0, 0.7251], ["Br", "2a", 0, 0, 0], ["O", "4h", 0, 0.138, 0.5]], "relaxed_in": "r²SCAN+rVV10", "starting_structure": "a calculated one from the Alexandria database"}, "values": {"electron_mass_mₑ": "over 50", "electron_masses_by_direction_mₑ": {"along b": "over 50", "at 18° from [10−1]": "over 50", "at 20° from [101]": "over 50"}, "electron_density_of_states_mass_mₑ": 35, "effective_density_of_conduction_states_at_300_K_per_cm3": 5.2e+21, "distance_to_the_next_conduction_band_of_its_spin_eV": 2.42, "hole_mass_mₑ": 8.5, "hole_masses_by_direction_mₑ": {"along b": 3.4, "at 3° from a": 19, "at 3° from the normal to the ab plane": "over 50"}, "hole_density_of_states_mass_mₑ": 8.6, "effective_density_of_valence_states_at_300_K_per_cm3": 6.3e+20, "distance_to_the_next_valence_band_of_its_spin_eV": 0.45}, "ground_state": {"method": "r²SCAN+rVV10", "program": "dft", "energy_above_hull_meV_per_atom": 25, "magnetic_order": "antiferromagnetic", "kind_of_order_is_decided_in_this_method": false}, "notes_on_the_results": {"notes": ["Electrons: 440 mₑ along b, 570 at 18° from [10−1] and 3600 at 20° from [101], with a harmonic mean of 690. Their density-of-states mass, with all bands and valleys, is 34.9 mₑ. At the edge's own wavevector, the next band of its spin lies 3.64 eV higher. Among the states within 0.1 eV of the edge, that vertical distance falls to about 2.42 eV.", "Holes: 3.39 mₑ along b, 18.9 at 3° from a and 180 at 3° from the normal to the ab plane, with a harmonic mean of 8.49. Their density-of-states mass, with all bands and valleys, is 8.58 mₑ. At the edge's own wavevector, the next band of its spin lies 0.53 eV lower. Among the states within 0.1 eV of the edge, that vertical distance falls to about 0.45 eV.", "The gap of these bands, 1.00 eV, is well under HSE06's, 2.76, so their edges may be other states than the real ones, or have other shapes.", "The magnetic cell is twice as large as the crystal's primitive cell. That folds the bands, so the next band can be the same one, brought from another wavevector.", "The remaining notes are on the crystal's structure and ground state.", "The magnetic order is undecided, since the lowest states are too close to rank with confidence.", "The gap depends on the order: in r²SCAN+rVV10 and on the same k-points, another state, with a net moment of 1.0 μB per formula unit, has a gap that is 0.21 eV narrower."], "on_the_method": {"known_error": "We have no test on magnets or on bands as narrow as its electrons' and holes', whose masses depend strongly on the functional, and whose real carriers often hop as small polarons."}}, "run_times": {"this_property": ["r²SCAN+rVV10 single point with band energies, 5 runs (10 atoms, 144 k-points, spin-polarised): from 9 s (bands at 58 k-points) to 48 s (bands at 320 k-points) on 16 vCPUs (Intel Xeon), summing to 2.1 min.", "BoltzTraP2, band interpolation and Boltzmann transport (10 atoms, 6 bands, 145 irreducible k-points): 3 s on 4 vCPUs (Intel Xeon).", "Together these used 34 vCPU-minutes."]}}